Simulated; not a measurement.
{"formula": "Ga4SnO8", "space_group": "C2/m", "property": "lattice thermal conductivity", "of": {"temperature_K": 600}, "method": {"name": "the phonons' Boltzmann equation with three-phonon, four-phonon and isotope scattering, and wave-like tunnelling between branches, on forces from r²SCAN", "program": "The DFT code, phono3py 4.13 and FourPhonon 1.3, with our own scripts for the force constants", "known_error": "In our test of r²SCAN near 300 K on 44 crystals that are bonded in three dimensions, it lay typically 13% above single crystals' measured values and 50% above polycrystals', and one in ten was off by a factor of 2."}, "notes": ["The crystal is taken as perfectly ordered, and any mixing of its elements on one kind of site, as in a solid solution, would usually lower the conductivity, and greatly if their masses differ widely.", "The conductivity is a mean over directions, for the perfect lattice as it is at 0 K, whether or not that survives to this temperature.", "The force constants were fitted to the forces in 108 randomly displaced supercells, with Born charges found by perturbation theory with r²SCAN.", "The strongest bonds set the cubic forces' share, which says little of a loosely held atom.", "The carriers' medians are weighted by the heat that each mode carries, and that of the free path needn't be the product of the other two. These medians follow whichever modes still carry the heat, so more scattering can raise them.", "The carriers' speed along a direction is only its part that way, and the figures that name no direction are of the mean.", "Branches are counted from the lowest at each wavevector.", "The phonons' mesh has 750 wavevectors, and a listed mode's share of the heat is that of all its equivalent wavevectors together. The modes nearest Γ also stand for the longer waves that the mesh misses, so their shares, and those of the lowest frequencies, depend on the mesh.", "Tunnelling between branches is in the conductivity, and is left out of the shares of the heat and of the medians.", "The grains' walls are taken to scatter every phonon. The values by axis within one grain have the bulk crystal's tunnelling.", "An element's sites are numbered in the order in which the structure lists them.", "Wavevectors q are in the reciprocal axes of the conventional cell.", "The values leave out spin–orbit coupling.", "The remaining notes are on the crystal's structure and ground state.", "The gap in r²SCAN is typically 20 to 30% too narrow, by our tests."], "values": {"conductivity_W_per_m_K": 6.4, "conductivity_by_axis_W_per_m_K": {"a": 4.3, "b": 9.4, "c": 5.6}, "principal_conductivities_W_per_m_K": [4.2, 5.7, 9.4], "isotopically_pure_conductivity_W_per_m_K": 6.5, "conductivity_in_100_nm_grains_W_per_m_K": 4.7, "conductivity_by_axis_within_one_100_nm_grain_W_per_m_K": {"a": 3.0, "b": 7.3, "c": 3.8}, "frequency_below_which_heat_is_carried_in_100_nm_grains_cm-1": {"50%": 106, "90%": 263}, "percent_of_heat_by_the_lowest_three_branches_in_100_nm_grains": 55, "lattice_thermal_diffusivity_mm2_per_s": 2.0, "isochoric_heat_capacity_MJ_per_m3_K": 3.28, "heat_carriers": {"median_free_path_nm": 21, "median_speed_km_per_s": 3.3, "median_lifetime_ps": 6.3, "percent_of_heat_capacity_that_carries_half_the_heat": 0.89}, "heat_carriers_along_the_best_direction": {"median_speed_km_per_s": 2.7, "median_lifetime_ps": 3.6, "percent_of_heat_capacity_that_carries_half_the_heat": 1.3}, "heat_carriers_along_the_worst_direction": {"median_speed_km_per_s": 2.5, "median_lifetime_ps": 9.5, "percent_of_heat_capacity_that_carries_half_the_heat": 0.27}, "frequency_below_which_heat_is_carried_cm-1": {"50%": 77, "90%": 220}, "percent_of_heat_by_frequency_cm-1": {"0 to 50": 27, "50 to 100": 33, "100 to 150": 16, "150 to 200": 11, "200 to 250": 5, "250 to 300": 2, "300 to 350": 1, "over 350": 4}, "percent_of_heat_by_branch": {"1": 16, "2": 28, "3": 21, "4": 4, "5": 5, "6": 3, "7 to 39": 22}, "modes_that_carry_the_most_heat": [{"branch": 2, "at": "q = (0, 1/15, 0)", "equivalent_wavevectors": 2, "frequency_cm-1": 30, "speed_km_per_s": 4.1, "lifetime_ps": 93, "percent_of_heat": 3.8}, {"branch": 3, "at": "q = (0, 0, 1/5)", "equivalent_wavevectors": 2, "frequency_cm-1": 59, "speed_km_per_s": 6.9, "lifetime_ps": 23, "percent_of_heat": 2.5}, {"branch": 3, "at": "q = (1/5, 0, −1/5)", "equivalent_wavevectors": 2, "frequency_cm-1": 50, "speed_km_per_s": 6.8, "lifetime_ps": 22, "percent_of_heat": 2.3}, {"branch": 3, "at": "q = (0, 1/15, 0)", "equivalent_wavevectors": 2, "frequency_cm-1": 56, "speed_km_per_s": 7.7, "lifetime_ps": 14, "percent_of_heat": 2.0}, {"branch": 3, "at": "q = (1/5, 1/15, −1/5)", "equivalent_wavevectors": 4, "frequency_cm-1": 75, "speed_km_per_s": 7.0, "lifetime_ps": 9.5, "percent_of_heat": 1.9}, {"branch": 3, "at": "q = (1/5, 0, 0)", "equivalent_wavevectors": 2, "frequency_cm-1": 38, "speed_km_per_s": 5.7, "lifetime_ps": 27, "percent_of_heat": 1.9}, {"branch": 3, "at": "q = (1/5, 1/15, 0)", "equivalent_wavevectors": 4, "frequency_cm-1": 67, "speed_km_per_s": 7.1, "lifetime_ps": 8.6, "percent_of_heat": 1.7}, {"branch": 2, "at": "q = (0, 1/15, 1/5)", "equivalent_wavevectors": 4, "frequency_cm-1": 47, "speed_km_per_s": 4.2, "lifetime_ps": 25, "percent_of_heat": 1.7}], "heat_capacity_weighted_anharmonic_linewidth_percent_of_frequency": 3.0, "cubic_forces_at_classical_thermal_displacements_percent_of_harmonic": 20, "four_phonon_percent_of_heat_carrying_phonons_scattering": 10, "tunnelling_percent_of_conductivity": 9}, "structure": {"cell": {"a": 12.133, "b": 3.093, "c": 9.591, "beta": 123.43}, "sites": [["Ga", "4i", 0.2395, 0, 0.6335], ["Ga", "4i", 0.4649, 0, 0.2932], ["Sn", "2a", 0, 0, 0], ["O", "4i", 0.1037, 0, 0.6827], ["O", "4i", 0.172, 0, 0.2278], ["O", "4i", 0.3543, 0, 0.54], ["O", "4i", 0.4372, 0, 0.0834]], "relaxed_in": "r²SCAN", "starting_structure": "a calculated one from the Open Quantum Materials Database"}, "ground_state": {"method": "r²SCAN", "program": "dft", "energy_above_hull_meV_per_atom": 10, "magnetic_order": "none"}, "notes_on_the_results": {"notes": ["The direction of the lowest principal value lies 16° from a.", "The conductivity would be 11% higher without four-phonon scattering, and 1% lower in the relaxation-time approximation.", "Our own correction for the longest sound waves, which phono3py's mesh samples poorly, gives 12% of the conductivity.", "Tunnelling isn't calculated again for the mean values without four-phonon scattering, with one isotope of each element and in grains, but is held at 0.55 W/(m K).", "By the fitted force constants, the lowest optical mode at Γ is 106 cm⁻¹, moving the atoms mostly along b, with 84% of its kinetic energy on Ga (63% on Ga2 and 21% on Ga1) and 16% on O (12% on O1); and the lowest mode of the waves that double the cell, at q = (0, 0, 1/2), is 57 cm⁻¹, moving the atoms mostly along b, with 41% of its kinetic energy on Sn, 39% on Ga (24% on Ga2 and 15% on Ga1) and 20% on O.", "A separate calculation of its harmonic spectrum, by frozen waves, found no imaginary mode at its own wavevectors."]}, "run_times": {"this_property": ["Drawing of randomly displaced supercells: 2 s on 4 vCPUs (AMD EPYC).", "r²SCAN single point, 44 runs: from 9 s (65 atoms, 8 k-points) to 21 s (65 atoms, 2×2×2 k-mesh) on 16 vCPUs, summing to 8.9 min.", "r²SCAN single point, 68 runs: from 13 s (39 atoms, 2×2×2 k-mesh) to 26 s (52 atoms, 2×2×2 k-mesh) on 4 vCPUs (AMD EPYC), summing to 23 min.", "r²SCAN DFPT permittivity and Born charges with their ground state (13 atoms, 108 k-points, further k-points of its own for the field's response): 3.1 min on 4 vCPUs (AMD EPYC 7R43).", "phono3py and FourPhonon, phonon Boltzmann transport with three-phonon scattering and randomly sampled four-phonon processes, after a fit of force constants to given forces (13 atoms, 750 three-phonon q-points): 7.6 min on 16 vCPUs (AMD EPYC).", "Together these used 6.1 vCPU-hours."]}}